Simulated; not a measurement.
{"series": "on β-Si₃N₄(0001) with 6.0 NH₂ and 6.0 NH per nm²: TiL₄ binds at N–H and loses L as HL", "what_changes": "the ligand L", "about": "These values are gathered from the members' own records, and the series may have further members that aren't given here. A pair of members is compared in the methods that have both. The methods disagree on it if two put it in opposite orders, each by more than any stated margin, and it's otherwise too close to tell if one is within that margin. Signs are counted likewise. A percentage is null where the mean size is within the margin. Agreement between methods doesn't show that they're right.", "quantities": [{"quantity": "the barrier from the lowest earlier minimum on the surface to the saddle, in eV", "methods_and_checks": ["Plane-wave PAW DFT on slabs in VASP 6.6.1, with no zero-point terms. A learned potential proposed the structures, r²SCAN+rVV10 converged them, and any other method is a single point on those. This sort of step missed our check against measurements. Against 4 measured apparent activation energies, of silanes with silica's OH and of water with Al–CH₃, with zero-point terms added, r²SCAN+rVV10 was off by 0.27 eV on average (31% of their mean size), and too low in 2. On the same structures the error was 0.26 eV (30%) in HSE06-D3(BJ), 0.28 eV (33%) in rev-vdW-DF2, 0.48 eV (56%) in RPBE. Of 5 differences over 0.3 eV between those cases, r²SCAN+rVV10 had the right sign in 3, and was off by 0.45 eV (55%) on average. One reference was measured in supercritical CO₂, and one is our slope through two measured rates. No barrier of a metal precursor, or on a nitride, was checked. As a rough test of energies, one molecule's ligand exchanges in r²SCAN+rVV10 released this share of a whole cycle's measured heat, which includes the film's condensation: 72% for Al₂O₃. These checks, and any counts of repeated searches, are from calculations in our DFT code, another code. On our DFT code's structures for 81 cases, VASP's barriers and energies differed from that code's by a mean 0.016 eV in r²SCAN+rVV10 (1.4% of their mean size), by 0.009 eV or less in HSE06-D3(BJ) and RPBE (under 1%), and by 0.031 eV in rev-vdW-DF2 (3%). In the 38 quickest of 64 cases that were repeated whole, r²SCAN+rVV10's values differed by a median 0.013 eV (1%). But three of those searches ended with another path or site, and had values up to fourfold, or 1.5 eV, apart. RPBE has no dispersion term, so can put a state that dispersion binds, as it does a large adsorbed molecule, far too high. The methods' agreement is therefore also counted without it. A value “on a cluster” is a hybrid's on the slab, corrected to the named method on a cluster that is cut from it, and so isn't independent of that hybrid's."], "members": [{"member": "Br", "note": "Its own record lists a doubt.", "r²SCAN+rVV10": 0.89, "HSE06-D3(BJ)": 0.94, "rev-vdW-DF2": 0.81, "RPBE": 0.79, "ωB97M-V on a cluster": 0.99}, {"member": "F", "r²SCAN+rVV10": 1.42, "CCSD(T) on a cluster": 1.43, "HSE06-D3(BJ)": 1.33, "rev-vdW-DF2": 1.3, "RPBE": 1.13, "ωB97M-V on a cluster": 1.44}, {"member": "I", "note": "Its own record lists a doubt. A deeper minimum, in which a bond had already parted, isn't counted.", "r²SCAN+rVV10": 0.81, "HSE06-D3(BJ)": 0.87, "rev-vdW-DF2": 0.68, "RPBE": 0.78, "ωB97M-V on a cluster": 1.01}, {"member": "OEt (monomer)", "r²SCAN+rVV10": 0.67, "HSE06-D3(BJ)": 0.7, "rev-vdW-DF2": 0.63, "RPBE": 0.84, "ωB97M-V on a cluster": 0.79}, {"member": "OMe (monomer)", "r²SCAN+rVV10": 0.71, "HSE06-D3(BJ)": 0.66, "rev-vdW-DF2": 0.65, "RPBE": 0.61, "ωB97M-V on a cluster": 0.77}], "agreement": {"margin": 0.03, "all methods but RPBE and ωB97M-V on a cluster and CCSD(T) on a cluster": {"on_each_member's_sign": {"agree": 5, "disagree": 0}, "on_each_pair's_order": {"agree": 8, "disagree": 1, "too_close_to_tell": 1}}, "all methods": {"on_each_member's_sign": {"agree": 5, "disagree": 0}, "on_each_pair's_order": {"agree": 5, "disagree": 3, "too_close_to_tell": 2}}, "HSE06-D3(BJ) against r²SCAN+rVV10": {"on_each_member's_sign": {"agree": 5, "disagree": 0}, "on_each_pair's_order": {"agree": 9, "disagree": 1}, "mean_difference": 0.0, "mean_absolute_difference_as_percent_of_the_mean_size": 6.2, "mean_absolute_difference_in_changes_between_members_as_percent_of_their_mean_size": 23.8}, "rev-vdW-DF2 against r²SCAN+rVV10": {"on_each_member's_sign": {"agree": 5, "disagree": 0}, "on_each_pair's_order": {"agree": 8, "disagree": 0, "too_close_to_tell": 2}, "mean_difference": -0.086, "mean_absolute_difference_as_percent_of_the_mean_size": 9.6, "mean_absolute_difference_in_changes_between_members_as_percent_of_their_mean_size": 14.3}, "RPBE against r²SCAN+rVV10": {"on_each_member's_sign": {"agree": 5, "disagree": 0}, "on_each_pair's_order": {"agree": 6, "disagree": 3, "too_close_to_tell": 1}, "mean_difference": -0.07, "mean_absolute_difference_as_percent_of_the_mean_size": 15.3, "mean_absolute_difference_in_changes_between_members_as_percent_of_their_mean_size": 58.9}, "ωB97M-V on a cluster against r²SCAN+rVV10": {"on_each_member's_sign": {"agree": 5, "disagree": 0}, "on_each_pair's_order": {"agree": 8, "disagree": 0, "too_close_to_tell": 2}, "mean_difference": 0.1, "mean_absolute_difference_as_percent_of_the_mean_size": 11.1, "mean_absolute_difference_in_changes_between_members_as_percent_of_their_mean_size": 25.0}}}, {"quantity": "the largest rise on the whole way from the reactants to the products, any desorption included, in eV", "methods_and_checks": ["Plane-wave PAW DFT on slabs in VASP 6.6.1, with no zero-point terms. A learned potential proposed the structures, r²SCAN+rVV10 converged them, and any other method is a single point on those. This sort of step missed our check against measurements. Against 4 measured apparent activation energies, of silanes with silica's OH and of water with Al–CH₃, with zero-point terms added, r²SCAN+rVV10 was off by 0.27 eV on average (31% of their mean size), and too low in 2. On the same structures the error was 0.26 eV (30%) in HSE06-D3(BJ), 0.28 eV (33%) in rev-vdW-DF2, 0.48 eV (56%) in RPBE. Of 5 differences over 0.3 eV between those cases, r²SCAN+rVV10 had the right sign in 3, and was off by 0.45 eV (55%) on average. One reference was measured in supercritical CO₂, and one is our slope through two measured rates. No barrier of a metal precursor, or on a nitride, was checked. As a rough test of energies, one molecule's ligand exchanges in r²SCAN+rVV10 released this share of a whole cycle's measured heat, which includes the film's condensation: 72% for Al₂O₃. These checks, and any counts of repeated searches, are from calculations in our DFT code, another code. On our DFT code's structures for 81 cases, VASP's barriers and energies differed from that code's by a mean 0.016 eV in r²SCAN+rVV10 (1.4% of their mean size), by 0.009 eV or less in HSE06-D3(BJ) and RPBE (under 1%), and by 0.031 eV in rev-vdW-DF2 (3%). In the 38 quickest of 64 cases that were repeated whole, r²SCAN+rVV10's values differed by a median 0.013 eV (1%). But three of those searches ended with another path or site, and had values up to fourfold, or 1.5 eV, apart. RPBE has no dispersion term, so can put a state that dispersion binds, as it does a large adsorbed molecule, far too high. The methods' agreement is therefore also counted without it. A value “on a cluster” is a hybrid's on the slab, corrected to the named method on a cluster that is cut from it, and so isn't independent of that hybrid's."], "members": [{"member": "Br", "note": "Its own record lists a doubt.", "r²SCAN+rVV10": 0.93, "HSE06-D3(BJ)": 1.0, "rev-vdW-DF2": 0.81, "RPBE": 1.28, "ωB97M-V on a cluster": 0.99}, {"member": "F", "r²SCAN+rVV10": 1.7, "CCSD(T) on a cluster": 1.48, "HSE06-D3(BJ)": 1.45, "rev-vdW-DF2": 1.47, "RPBE": 1.14, "ωB97M-V on a cluster": 1.54}, {"member": "I", "note": "Its own record lists a doubt. A deeper minimum, in which a bond had already parted, isn't counted.", "r²SCAN+rVV10": 1.27, "HSE06-D3(BJ)": 1.42, "rev-vdW-DF2": 1.19, "RPBE": 1.55}, {"member": "OEt (monomer)", "r²SCAN+rVV10": 1.2, "HSE06-D3(BJ)": 1.02, "rev-vdW-DF2": 1.04, "RPBE": 1.45, "ωB97M-V on a cluster": 1.08}, {"member": "OMe (monomer)", "r²SCAN+rVV10": 1.07, "HSE06-D3(BJ)": 0.81, "rev-vdW-DF2": 0.9, "RPBE": 1.35, "ωB97M-V on a cluster": 0.88}], "agreement": {"margin": 0.03, "all methods but RPBE and ωB97M-V on a cluster and CCSD(T) on a cluster": {"on_each_member's_sign": {"agree": 5, "disagree": 0}, "on_each_pair's_order": {"agree": 7, "disagree": 1, "too_close_to_tell": 2}}, "all methods": {"on_each_member's_sign": {"agree": 5, "disagree": 0}, "on_each_pair's_order": {"agree": 4, "disagree": 5, "too_close_to_tell": 1}}, "HSE06-D3(BJ) against r²SCAN+rVV10": {"on_each_member's_sign": {"agree": 5, "disagree": 0}, "on_each_pair's_order": {"agree": 7, "disagree": 1, "too_close_to_tell": 2}, "mean_difference": -0.094, "mean_absolute_difference_as_percent_of_the_mean_size": 14.7, "mean_absolute_difference_in_changes_between_members_as_percent_of_their_mean_size": 65.5}, "rev-vdW-DF2 against r²SCAN+rVV10": {"on_each_member's_sign": {"agree": 5, "disagree": 0}, "on_each_pair's_order": {"agree": 10, "disagree": 0}, "mean_difference": -0.152, "mean_absolute_difference_as_percent_of_the_mean_size": 12.3, "mean_absolute_difference_in_changes_between_members_as_percent_of_their_mean_size": 20.1}, "RPBE against r²SCAN+rVV10": {"on_each_member's_sign": {"agree": 5, "disagree": 0}, "on_each_pair's_order": {"agree": 6, "disagree": 4}, "mean_difference": 0.12, "mean_absolute_difference_as_percent_of_the_mean_size": 27.9, "mean_absolute_difference_in_changes_between_members_as_percent_of_their_mean_size": 106.3}, "ωB97M-V on a cluster against r²SCAN+rVV10": {"on_each_member's_sign": {"agree": 4, "disagree": 0}, "on_each_pair's_order": {"agree": 5, "disagree": 1}, "mean_difference": -0.102, "mean_absolute_difference_as_percent_of_the_mean_size": 10.8, "mean_absolute_difference_in_changes_between_members_as_percent_of_their_mean_size": 32.4}}}, {"quantity": "the saddle's energy from the gas, in eV", "methods_and_checks": ["Plane-wave PAW DFT on slabs in VASP 6.6.1, with no zero-point terms. A learned potential proposed the structures, r²SCAN+rVV10 converged them, and any other method is a single point on those. This sort of step missed our check against measurements. Against 4 measured apparent activation energies, of silanes with silica's OH and of water with Al–CH₃, with zero-point terms added, r²SCAN+rVV10 was off by 0.27 eV on average (31% of their mean size), and too low in 2. On the same structures the error was 0.26 eV (30%) in HSE06-D3(BJ), 0.28 eV (33%) in rev-vdW-DF2, 0.48 eV (56%) in RPBE. Of 5 differences over 0.3 eV between those cases, r²SCAN+rVV10 had the right sign in 3, and was off by 0.45 eV (55%) on average. One reference was measured in supercritical CO₂, and one is our slope through two measured rates. No barrier of a metal precursor, or on a nitride, was checked. As a rough test of energies, one molecule's ligand exchanges in r²SCAN+rVV10 released this share of a whole cycle's measured heat, which includes the film's condensation: 72% for Al₂O₃. These checks, and any counts of repeated searches, are from calculations in our DFT code, another code. On our DFT code's structures for 81 cases, VASP's barriers and energies differed from that code's by a mean 0.016 eV in r²SCAN+rVV10 (1.4% of their mean size), by 0.009 eV or less in HSE06-D3(BJ) and RPBE (under 1%), and by 0.031 eV in rev-vdW-DF2 (3%). In the 38 quickest of 64 cases that were repeated whole, r²SCAN+rVV10's values differed by a median 0.013 eV (1%). But three of those searches ended with another path or site, and had values up to fourfold, or 1.5 eV, apart. RPBE has no dispersion term, so can put a state that dispersion binds, as it does a large adsorbed molecule, far too high. The methods' agreement is therefore also counted without it. A value “on a cluster” is a hybrid's on the slab, corrected to the named method on a cluster that is cut from it, and so isn't independent of that hybrid's."], "members": [{"member": "Br", "note": "Its own record lists a doubt.", "r²SCAN+rVV10": -0.06, "HSE06-D3(BJ)": -0.38, "rev-vdW-DF2": 0.05, "RPBE": 1.28, "ωB97M-V on a cluster": -0.19}, {"member": "F", "r²SCAN+rVV10": 0.15, "CCSD(T) on a cluster": 0.1, "HSE06-D3(BJ)": 0.09, "rev-vdW-DF2": 0.28, "RPBE": 0.99, "ωB97M-V on a cluster": 0.19}, {"member": "I", "note": "Its own record lists a doubt. A deeper minimum, in which a bond had already parted, isn't counted.", "r²SCAN+rVV10": -0.04, "HSE06-D3(BJ)": -0.53, "rev-vdW-DF2": -0.02, "RPBE": 1.55, "ωB97M-V on a cluster": -0.26}, {"member": "OEt (monomer)", "r²SCAN+rVV10": -0.45, "HSE06-D3(BJ)": -0.43, "rev-vdW-DF2": -0.26, "RPBE": 1.45, "ωB97M-V on a cluster": -0.37}, {"member": "OMe (monomer)", "r²SCAN+rVV10": -0.27, "HSE06-D3(BJ)": -0.27, "rev-vdW-DF2": -0.09, "RPBE": 1.35, "ωB97M-V on a cluster": -0.2}], "agreement": {"margin": 0.03, "all methods but RPBE and ωB97M-V on a cluster and CCSD(T) on a cluster": {"on_each_member's_sign": {"agree": 3, "disagree": 1, "too_close_to_tell": 1}, "on_each_pair's_order": {"agree": 6, "disagree": 3, "too_close_to_tell": 1}}, "all methods": {"on_each_member's_sign": {"agree": 1, "disagree": 4}, "on_each_pair's_order": {"agree": 0, "disagree": 10}}, "HSE06-D3(BJ) against r²SCAN+rVV10": {"on_each_member's_sign": {"agree": 5, "disagree": 0}, "on_each_pair's_order": {"agree": 6, "disagree": 3, "too_close_to_tell": 1}, "mean_difference": -0.17, "mean_absolute_difference_as_percent_of_the_mean_size": 91.8, "mean_absolute_difference_in_changes_between_members_as_percent_of_their_mean_size": 93.7}, "rev-vdW-DF2 against r²SCAN+rVV10": {"on_each_member's_sign": {"agree": 3, "disagree": 1, "too_close_to_tell": 1}, "on_each_pair's_order": {"agree": 9, "disagree": 0, "too_close_to_tell": 1}, "mean_difference": 0.126, "mean_absolute_difference_as_percent_of_the_mean_size": 64.9, "mean_absolute_difference_in_changes_between_members_as_percent_of_their_mean_size": 28.7}, "RPBE against r²SCAN+rVV10": {"on_each_member's_sign": {"agree": 1, "disagree": 4}, "on_each_pair's_order": {"agree": 2, "disagree": 7, "too_close_to_tell": 1}, "mean_difference": 1.46, "mean_absolute_difference_as_percent_of_the_mean_size": 751.5, "mean_absolute_difference_in_changes_between_members_as_percent_of_their_mean_size": 167.8}, "ωB97M-V on a cluster against r²SCAN+rVV10": {"on_each_member's_sign": {"agree": 5, "disagree": 0}, "on_each_pair's_order": {"agree": 7, "disagree": 1, "too_close_to_tell": 2}, "mean_difference": -0.032, "mean_absolute_difference_as_percent_of_the_mean_size": 55.7, "mean_absolute_difference_in_changes_between_members_as_percent_of_their_mean_size": 55.9}}}, {"quantity": "the adsorption energy, in eV", "methods_and_checks": ["Plane-wave PAW DFT on slabs in VASP 6.6.1, with no zero-point terms. A learned potential proposed the structures, r²SCAN+rVV10 converged them, and any other method is a single point on those. This sort of step missed our check against measurements. Against 4 measured apparent activation energies, of silanes with silica's OH and of water with Al–CH₃, with zero-point terms added, r²SCAN+rVV10 was off by 0.27 eV on average (31% of their mean size), and too low in 2. On the same structures the error was 0.26 eV (30%) in HSE06-D3(BJ), 0.28 eV (33%) in rev-vdW-DF2, 0.48 eV (56%) in RPBE. Of 5 differences over 0.3 eV between those cases, r²SCAN+rVV10 had the right sign in 3, and was off by 0.45 eV (55%) on average. One reference was measured in supercritical CO₂, and one is our slope through two measured rates. No barrier of a metal precursor, or on a nitride, was checked. As a rough test of energies, one molecule's ligand exchanges in r²SCAN+rVV10 released this share of a whole cycle's measured heat, which includes the film's condensation: 72% for Al₂O₃. These checks, and any counts of repeated searches, are from calculations in our DFT code, another code. On our DFT code's structures for 81 cases, VASP's barriers and energies differed from that code's by a mean 0.016 eV in r²SCAN+rVV10 (1.4% of their mean size), by 0.009 eV or less in HSE06-D3(BJ) and RPBE (under 1%), and by 0.031 eV in rev-vdW-DF2 (3%). In the 38 quickest of 64 cases that were repeated whole, r²SCAN+rVV10's values differed by a median 0.013 eV (1%). But three of those searches ended with another path or site, and had values up to fourfold, or 1.5 eV, apart. RPBE has no dispersion term, so can put a state that dispersion binds, as it does a large adsorbed molecule, far too high. The methods' agreement is therefore also counted without it. A value “on a cluster” is a hybrid's on the slab, corrected to the named method on a cluster that is cut from it, and so isn't independent of that hybrid's."], "members": [{"member": "Br", "note": "Its own record lists a doubt.", "r²SCAN+rVV10": -0.89, "HSE06-D3(BJ)": -1.24, "rev-vdW-DF2": -0.76, "RPBE": 0.49, "ωB97M-V on a cluster": -1.07}, {"member": "F", "r²SCAN+rVV10": -1.27, "CCSD(T) on a cluster": -1.33, "HSE06-D3(BJ)": -1.23, "rev-vdW-DF2": -1.01, "RPBE": -0.14, "ωB97M-V on a cluster": -1.25}, {"member": "I", "note": "Its own record lists a doubt. In its adsorbed state a bond of the surface's own has already changed. A deeper minimum, in which a bond had already parted, isn't counted.", "r²SCAN+rVV10": -0.85, "HSE06-D3(BJ)": -1.41, "rev-vdW-DF2": -0.7, "RPBE": 0.77, "ωB97M-V on a cluster": -1.26}, {"member": "OEt (monomer)", "r²SCAN+rVV10": -1.12, "HSE06-D3(BJ)": -1.12, "rev-vdW-DF2": -0.89, "RPBE": 0.6, "ωB97M-V on a cluster": -1.16}, {"member": "OMe (monomer)", "r²SCAN+rVV10": -0.98, "HSE06-D3(BJ)": -0.93, "rev-vdW-DF2": -0.74, "RPBE": 0.75, "ωB97M-V on a cluster": -0.97}], "agreement": {"margin": 0.03, "all methods but RPBE and ωB97M-V on a cluster and CCSD(T) on a cluster": {"on_each_member's_sign": {"agree": 5, "disagree": 0}, "on_each_pair's_order": {"agree": 3, "disagree": 6, "too_close_to_tell": 1}}, "all methods": {"on_each_member's_sign": {"agree": 1, "disagree": 4}, "on_each_pair's_order": {"agree": 3, "disagree": 6, "too_close_to_tell": 1}}, "HSE06-D3(BJ) against r²SCAN+rVV10": {"on_each_member's_sign": {"agree": 5, "disagree": 0}, "on_each_pair's_order": {"agree": 3, "disagree": 6, "too_close_to_tell": 1}, "mean_difference": -0.164, "mean_absolute_difference_as_percent_of_the_mean_size": 19.6, "mean_absolute_difference_in_changes_between_members_as_percent_of_their_mean_size": 150.5}, "rev-vdW-DF2 against r²SCAN+rVV10": {"on_each_member's_sign": {"agree": 5, "disagree": 0}, "on_each_pair's_order": {"agree": 9, "disagree": 0, "too_close_to_tell": 1}, "mean_difference": 0.202, "mean_absolute_difference_as_percent_of_the_mean_size": 19.8, "mean_absolute_difference_in_changes_between_members_as_percent_of_their_mean_size": 32.7}, "RPBE against r²SCAN+rVV10": {"on_each_member's_sign": {"agree": 1, "disagree": 4}, "on_each_pair's_order": {"agree": 7, "disagree": 2, "too_close_to_tell": 1}, "mean_difference": 1.52, "mean_absolute_difference_as_percent_of_the_mean_size": 148.3, "mean_absolute_difference_in_changes_between_members_as_percent_of_their_mean_size": 143.9}, "ωB97M-V on a cluster against r²SCAN+rVV10": {"on_each_member's_sign": {"agree": 5, "disagree": 0}, "on_each_pair's_order": {"agree": 5, "disagree": 4, "too_close_to_tell": 1}, "mean_difference": -0.12, "mean_absolute_difference_as_percent_of_the_mean_size": 12.9, "mean_absolute_difference_in_changes_between_members_as_percent_of_their_mean_size": 98.1}}}, {"quantity": "the reaction energy, in eV", "methods_and_checks": ["Plane-wave PAW DFT on slabs in VASP 6.6.1, with no zero-point terms. A learned potential proposed the structures, r²SCAN+rVV10 converged them, and any other method is a single point on those. This sort of step missed our check against measurements. Against 4 measured apparent activation energies, of silanes with silica's OH and of water with Al–CH₃, with zero-point terms added, r²SCAN+rVV10 was off by 0.27 eV on average (31% of their mean size), and too low in 2. On the same structures the error was 0.26 eV (30%) in HSE06-D3(BJ), 0.28 eV (33%) in rev-vdW-DF2, 0.48 eV (56%) in RPBE. Of 5 differences over 0.3 eV between those cases, r²SCAN+rVV10 had the right sign in 3, and was off by 0.45 eV (55%) on average. One reference was measured in supercritical CO₂, and one is our slope through two measured rates. No barrier of a metal precursor, or on a nitride, was checked. As a rough test of energies, one molecule's ligand exchanges in r²SCAN+rVV10 released this share of a whole cycle's measured heat, which includes the film's condensation: 72% for Al₂O₃. These checks, and any counts of repeated searches, are from calculations in our DFT code, another code. On our DFT code's structures for 81 cases, VASP's barriers and energies differed from that code's by a mean 0.016 eV in r²SCAN+rVV10 (1.4% of their mean size), by 0.009 eV or less in HSE06-D3(BJ) and RPBE (under 1%), and by 0.031 eV in rev-vdW-DF2 (3%). In the 38 quickest of 64 cases that were repeated whole, r²SCAN+rVV10's values differed by a median 0.013 eV (1%). But three of those searches ended with another path or site, and had values up to fourfold, or 1.5 eV, apart. RPBE has no dispersion term, so can put a state that dispersion binds, as it does a large adsorbed molecule, far too high. The methods' agreement is therefore also counted without it. A value “on a cluster” is a hybrid's on the slab, corrected to the named method on a cluster that is cut from it, and so isn't independent of that hybrid's."], "members": [{"member": "Br", "note": "Its own record lists a doubt.", "r²SCAN+rVV10": -0.02, "HSE06-D3(BJ)": -0.32, "rev-vdW-DF2": 0.02, "RPBE": 0.74, "ωB97M-V on a cluster": -0.27}, {"member": "F", "note": "In RPBE another of its products lies lower.", "r²SCAN+rVV10": 0.31, "HSE06-D3(BJ)": 0.13, "rev-vdW-DF2": 0.49, "RPBE": 1.29}, {"member": "I", "note": "Its own record lists a doubt. A deeper minimum, in which a bond had already parted, isn't counted.", "r²SCAN+rVV10": -0.08, "HSE06-D3(BJ)": -0.43, "rev-vdW-DF2": -0.03, "RPBE": 0.8}, {"member": "OEt (monomer)", "note": "In RPBE another of its products lies lower.", "r²SCAN+rVV10": -0.03, "HSE06-D3(BJ)": -0.23, "rev-vdW-DF2": 0.06, "RPBE": 0.95}, {"member": "OMe (monomer)", "r²SCAN+rVV10": 0.09, "HSE06-D3(BJ)": -0.12, "rev-vdW-DF2": 0.17, "RPBE": 0.91, "ωB97M-V on a cluster": -0.09}], "agreement": {"margin": 0.03, "all methods but RPBE and ωB97M-V on a cluster": {"on_each_member's_sign": {"agree": 1, "disagree": 2, "too_close_to_tell": 2}, "on_each_pair's_order": {"agree": 9, "disagree": 0, "too_close_to_tell": 1}}, "all methods": {"on_each_member's_sign": {"agree": 1, "disagree": 4}, "on_each_pair's_order": {"agree": 7, "disagree": 2, "too_close_to_tell": 1}}, "HSE06-D3(BJ) against r²SCAN+rVV10": {"on_each_member's_sign": {"agree": 2, "disagree": 1, "too_close_to_tell": 2}, "on_each_pair's_order": {"agree": 9, "disagree": 0, "too_close_to_tell": 1}, "mean_difference": -0.248, "mean_absolute_difference_as_percent_of_the_mean_size": 234.0, "mean_absolute_difference_in_changes_between_members_as_percent_of_their_mean_size": 48.9}, "rev-vdW-DF2 against r²SCAN+rVV10": {"on_each_member's_sign": {"agree": 2, "disagree": 0, "too_close_to_tell": 3}, "on_each_pair's_order": {"agree": 9, "disagree": 0, "too_close_to_tell": 1}, "mean_difference": 0.088, "mean_absolute_difference_as_percent_of_the_mean_size": 83.0, "mean_absolute_difference_in_changes_between_members_as_percent_of_their_mean_size": 35.6}, "RPBE against r²SCAN+rVV10": {"on_each_member's_sign": {"agree": 2, "disagree": 1, "too_close_to_tell": 2}, "on_each_pair's_order": {"agree": 7, "disagree": 2, "too_close_to_tell": 1}, "mean_difference": 0.884, "mean_absolute_difference_as_percent_of_the_mean_size": 834.0, "mean_absolute_difference_in_changes_between_members_as_percent_of_their_mean_size": 66.7}, "ωB97M-V on a cluster against r²SCAN+rVV10": {"on_each_member's_sign": {"agree": 0, "disagree": 1, "too_close_to_tell": 1}, "on_each_pair's_order": {"agree": 1, "disagree": 0}, "mean_difference": -0.215, "mean_absolute_difference_as_percent_of_the_mean_size": 390.9, "mean_absolute_difference_in_changes_between_members_as_percent_of_their_mean_size": 63.6}}}]}